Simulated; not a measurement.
{"formula": "Co2(SO4)3", "space_group": "R-3c", "property": "relaxed structure and formation energy", "method": {"name": "r²SCAN+U (U = 2.3 eV on Co)", "program": "dft", "known_error": "On oxides and halides with a U in our tests, it missed measured formation enthalpies by 0.03 eV per atom and volumes by 1% on average. Its competing phases and elements may have used any of our builds. Put on one zero, their energies agreed within 0.13 meV per atom in nine of ten, but about one magnetic run in fifty ended in another state."}, "notes": ["A learned potential took the relaxation's first steps, and DFT finished it. No distortion of lower symmetry was looked for, except any that an order of spins or orbitals brings, so the crystal may be unstable against one.", "The hull is built from a list of measured and predicted phases of these elements, in the same method. Most of those were relaxed by a learned potential and then loosely by DFT, which in a few left the potential's cell as it was.", "The energies of the metals with a U, and of O₂, F₂ and Cl₂, each have a shift that is fitted to measured formation enthalpies.", "A label such as O1 counts that element's sites, in the structure's order.", "The formation energy is relative to Co's fitted energy, orthorhombic S₈ and O₂'s fitted energy.", "The relaxed crystal is itself among the listed phases, one from the Materials Project.", "In our tests on oxides, the gap in r²SCAN with a U missed measured ones by 0.5 eV on average, and was about as often too wide as too narrow.", "r²SCAN+U can choose the wrong magnetic order, or give one to a crystal that really has none."], "caution": "Some of these results are doubtful; see the notes after them.", "values": {"formation_energy_eV_per_atom": -1.372, "energy_above_hull_meV_per_atom": 42, "band_gap_eV": 0.99, "gap_is_direct": true, "least_direct_gap_eV": 0.99, "density_g_per_cm3": 3.09, "volume_Å3_per_atom": 12.85, "magnetic_order": "antiferromagnetic", "kind_of_order_is_decided_in_this_method": false, "net_moment_μB_per_formula_unit": 0.0, "dimensions_of_bonding": 3, "is_polar": false, "nearest_neighbours_Å": {"S–O": 1.47, "Co–O": 1.97}, "neighbours": {"Co": "6 O (3 at 1.97 and 3 at 1.98 Å) [CoO₆ octahedron, angles 86 to 95°]", "S": "4 O at 1.47 Å", "O1": "1 S at 1.47 Å and 1 Co at 1.98 Å (S–O–Co 155°)", "O2": "1 S at 1.47 Å and 1 Co at 1.97 Å (S–O–Co 142°)"}, "lowest_mixture_of_other_formulas": [{"formula": "CoS2O7", "space_group": "P-1", "share_of_atoms": 0.588, "formation_energy_eV_per_atom": -1.473, "structure_is_from": "our own calculations"}, {"formula": "CoSO4", "space_group": "Cmcm", "share_of_atoms": 0.353, "formation_energy_eV_per_atom": -1.553, "structure_is_from": "the Materials Project"}, {"formula": "O2", "share_of_atoms": 0.059}], "energy_above_that_mixture_meV_per_atom": 42}, "structure": {"cell": {"a": 8.523, "c": 20.831}, "sites": [["Co", "12c", 0, 0, 0.1412], ["S", "18e", 0.2925, 0, 0.25], ["O", "36f", 0.009, 0.201, 0.1914], ["O", "36f", 0.0226, 0.193, 0.9167]], "relaxed_in": "r²SCAN+U (U = 2.3 eV on Co)", "before_relaxation": {"source": "a calculated one from the Alexandria database", "space_group": "R-3c", "cell": {"a": 8.588, "c": 21.218}, "sites": [["Co", "12c", 0, 0, 0.1425], ["S", "18e", 0.2923, 0, 0.25], ["O", "36f", 0.0122, 0.2028, 0.1921], ["O", "36f", 0.0223, 0.1931, 0.9154]]}}, "notes_on_the_results": {"notes": ["Through its 6 O, Co shares corners with 6 S. Through its 4 O, S shares corners with 4 Co.", "Another structure of this formula, one built by analogy with a form of Fe₂S₃O₁₂, in space group P-1, lies 13 meV per atom below the crystal. That structure has a formation energy of −1.385 eV per atom and 12.6 Å³ per atom, and is listed with 34 atoms in its primitive cell. On its own mesh of k-points, that structure's gap is 1.3 eV in r²SCAN+U (a full calculation may find another magnetic order, and a gap that differs by about 1 eV).", "Occupations of the d shells' natural orbitals, out of 1 for each spin, with U = 2.3 eV on Co: Co, majority 1.00 × 3, 0.99 × 2 and minority 1.00, 0.27 × 2, 0.15 × 2.", "The electrons with a U may settle in several states, and this is the lowest that a search found in this cell.", "The band gap is direct, at a point near k = (0, 0, 0.4). The valence bands are as high at Γ, to within 0.01 eV. Here k is in the reciprocal axes of the conventional cell."]}, "run_times": {"relaxation_and_ground_state": ["The learned potential PET-OMat, first guess at the structure, which DFT may not use (34 atoms): 16 s on 4 vCPUs (AMD EPYC).", "r²SCAN+U single point, 6 runs (34 atoms): from 19 s (50 k-points, light settings) to 33 s (3×3×3 k-mesh, spin-polarised) on 4 vCPUs (AMD EPYC), summing to 2.5 min.", "r²SCAN+U single point, 16 runs (spin-polarised): from 10 s (34 atoms, 50 k-points, light settings) to 43 s (68 atoms, 32 k-points, light settings) on 16 vCPUs (AMD EPYC), summing to 5.9 min.", "r²SCAN+U search for the lowest filling of the orbitals, 2 runs (34 atoms, 9 k-points, spin-polarised, light settings): 33 s to 5.1 min each on 4 vCPUs (AMD EPYC).", "r²SCAN+U relaxation, 3 runs (34 atoms, 50 k-points): from 17 s (9 steps) to 43 s (spin-polarised, 8 steps) on 16 vCPUs (AMD EPYC), summing to 93 s.", "r²SCAN+U single point with band energies, 2 runs (34 atoms, 108 k-points, spin-polarised): 45 s (bands at 11 k-points) and 65 s (bands at 36 k-points) on 16 vCPUs (AMD EPYC).", "Together these used 3.0 vCPU-hours."]}}